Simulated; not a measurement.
{"series": "On surfaces of Al₂O₃ that end in a halide, a metal atom takes 1 hfac in exchange for the surface's halide", "what_changes": "the face or the site", "about": "These values are gathered from the members' own records, and the series may have further members that aren't given here. A pair of members is compared in the methods that have both. The methods disagree on it if two put it in opposite orders, each by more than any stated margin, and it's otherwise too close to tell if one is within that margin. Signs are counted likewise. A percentage is null where the mean size is within the margin. Agreement between methods doesn't show that they're right.", "quantities": [{"quantity": "the energy to take up the last ligand from its acid, in eV", "methods_and_checks": ["A model of a step in thermal atomic layer etching. Materials and reagents are varied systematically, so this pair needn't be a known or workable etch. Each value is the energy of its equation's right side less the left, so a large positive one is a very unfavourable step. What isn't in square brackets is a gas. Each gas is the one written molecule, though some would condense or form dimers, as those of Al and Ga do strongly. Plane-wave PAW DFT, with no zero-point terms. Learned potentials proposed the structures, r²SCAN+rVV10 converged them, and any other method is a single point on those. RPBE has no dispersion term, so can put a state that dispersion binds, as it does a large adsorbed molecule, far too high. This sort missed our check against the temperatures at which chlorosilanes and TiCl₄ begin to etch fluoride powders, which tests only an order. Over 17 cases, the energy of an atom's whole removal from one flat face in r²SCAN+rVV10 put 28 of 38 like pairs (74%) in the measured order, where the mark was 75% and chance gives 50%. Those cases rest on seven slabs, and no other ligand or sort of surface was tested. With two or more ligands on the atom, one search alone can miss a far lower form. "], "members": [{"member": "amorphous Al₂O₃ with 7.2 F per nm²", "note": "[surface] + Hhfac → [Al with 1 hfac] + HF. With 1 hfac, the Al atom has moved 2.9 Å from its site. hfac is hexafluoroacetylacetonate. The whole face can rebuild to a lower form. Its own record lists a doubt.", "r²SCAN+rVV10": -0.71, "HSE06-D3(BJ)": -0.63, "rev-vdW-DF2": -0.68, "RPBE": -0.15, "ωB97M-V": -0.86}, {"member": "fluorinated α-Al₂O₃(0001), with 10.2 F per nm²", "note": "[surface] + Hhfac → [Al with 1 hfac] + HF. It starts from a rebuilt surface, 0.97 eV below the prepared one in r²SCAN+rVV10, in which the Al atom has moved 5.5 Å and has 3 F and 3 O as neighbours. With 1 hfac, 1 of the surface's own F has gone to a new site, and that state's energy includes this, on which the methods can differ much. hfac is hexafluoroacetylacetonate. Its own record lists a doubt.", "r²SCAN+rVV10": -0.87, "HSE06-D3(BJ)": -0.85, "rev-vdW-DF2": -0.68, "RPBE": 0.12, "ωB97M-V": -0.92}, {"member": "fluorinated α-Al₂O₃(0001), with 15.3 F per nm²", "note": "[surface] + Hhfac → [Al with 1 hfac] + HF. hfac is hexafluoroacetylacetonate. Its own record lists a doubt.", "r²SCAN+rVV10": 1.45, "HSE06-D3(BJ)": 1.32, "rev-vdW-DF2": 1.5, "RPBE": 2.27, "ωB97M-V": 1.18}], "agreement": {"margin": 0.03, "all methods but RPBE": {"on_each_member's_sign": {"agree": 3, "disagree": 0}, "on_each_pair's_order": {"agree": 2, "disagree": 0, "too_close_to_tell": 1}}, "all methods": {"on_each_member's_sign": {"agree": 2, "disagree": 1}, "on_each_pair's_order": {"agree": 2, "disagree": 1}}, "HSE06-D3(BJ) against r²SCAN+rVV10": {"on_each_member's_sign": {"agree": 3, "disagree": 0}, "on_each_pair's_order": {"agree": 3, "disagree": 0}, "mean_difference": -0.01, "mean_absolute_difference_as_percent_of_the_mean_size": 7.6, "mean_absolute_difference_in_changes_between_members_as_percent_of_their_mean_size": 9.1}, "rev-vdW-DF2 against r²SCAN+rVV10": {"on_each_member's_sign": {"agree": 3, "disagree": 0}, "on_each_pair's_order": {"agree": 2, "disagree": 0, "too_close_to_tell": 1}, "mean_difference": 0.09, "mean_absolute_difference_as_percent_of_the_mean_size": 8.9, "mean_absolute_difference_in_changes_between_members_as_percent_of_their_mean_size": 6.9}, "ωB97M-V against r²SCAN+rVV10": {"on_each_member's_sign": {"agree": 3, "disagree": 0}, "on_each_pair's_order": {"agree": 3, "disagree": 0}, "mean_difference": -0.157, "mean_absolute_difference_as_percent_of_the_mean_size": 15.5, "mean_absolute_difference_in_changes_between_members_as_percent_of_their_mean_size": 9.5}, "RPBE against r²SCAN+rVV10": {"on_each_member's_sign": {"agree": 2, "disagree": 1}, "on_each_pair's_order": {"agree": 2, "disagree": 1}, "mean_difference": 0.79, "mean_absolute_difference_as_percent_of_the_mean_size": 78.2, "mean_absolute_difference_in_changes_between_members_as_percent_of_their_mean_size": 18.5}}}, {"quantity": "the energy for the atom to leave with its ligands, in eV", "methods_and_checks": ["A model of a step in thermal atomic layer etching. Materials and reagents are varied systematically, so this pair needn't be a known or workable etch. Each value is the energy of its equation's right side less the left, so a large positive one is a very unfavourable step. What isn't in square brackets is a gas. Each gas is the one written molecule, though some would condense or form dimers, as those of Al and Ga do strongly. Plane-wave PAW DFT, with no zero-point terms. Learned potentials proposed the structures, r²SCAN+rVV10 converged them, and any other method is a single point on those. RPBE has no dispersion term, so can put a state that dispersion binds, as it does a large adsorbed molecule, far too high. This sort missed our check against the temperatures at which chlorosilanes and TiCl₄ begin to etch fluoride powders, which tests only an order. Over 17 cases, the energy of an atom's whole removal from one flat face in r²SCAN+rVV10 put 28 of 38 like pairs (74%) in the measured order, where the mark was 75% and chance gives 50%. Those cases rest on seven slabs, and no other ligand or sort of surface was tested. With two or more ligands on the atom, one search alone can miss a far lower form. "], "members": [{"member": "amorphous Al₂O₃ with 7.2 F per nm²", "note": "[Al with 1 hfac] → [vacancy] + AlF₂(hfac). With 1 hfac, the Al atom has moved 2.9 Å from its site. The whole face can rebuild to a lower form. Its own record lists a doubt.", "r²SCAN+rVV10": 3.08, "HSE06-D3(BJ)": 2.91, "rev-vdW-DF2": 2.64, "RPBE": 1.25, "ωB97M-V": 3.09}, {"member": "fluorinated α-Al₂O₃(0001), with 10.2 F per nm²", "note": "[Al with 1 hfac] → [vacancy] + AlF₂(hfac). It starts from a rebuilt surface, 0.97 eV below the prepared one in r²SCAN+rVV10, in which the Al atom has moved 5.5 Å and has 3 F and 3 O as neighbours. With 1 hfac, 1 of the surface's own F has gone to a new site, and that state's energy includes this, on which the methods can differ much. Its own record lists a doubt.", "r²SCAN+rVV10": 4.37, "HSE06-D3(BJ)": 4.21, "rev-vdW-DF2": 3.77, "RPBE": 2.09, "ωB97M-V": 4.29}, {"member": "fluorinated α-Al₂O₃(0001), with 15.3 F per nm²", "note": "[Al with 1 hfac] → [vacancy] + AlF₂(hfac). Its own record lists a doubt.", "r²SCAN+rVV10": 2.46, "HSE06-D3(BJ)": 2.35, "rev-vdW-DF2": 1.7, "RPBE": -0.48, "ωB97M-V": 2.55}], "agreement": {"margin": 0.03, "all methods but RPBE": {"on_each_member's_sign": {"agree": 3, "disagree": 0}, "on_each_pair's_order": {"agree": 3, "disagree": 0}}, "all methods": {"on_each_member's_sign": {"agree": 2, "disagree": 1}, "on_each_pair's_order": {"agree": 3, "disagree": 0}}, "HSE06-D3(BJ) against r²SCAN+rVV10": {"on_each_member's_sign": {"agree": 3, "disagree": 0}, "on_each_pair's_order": {"agree": 3, "disagree": 0}, "mean_difference": -0.147, "mean_absolute_difference_as_percent_of_the_mean_size": 4.4, "mean_absolute_difference_in_changes_between_members_as_percent_of_their_mean_size": 3.1}, "rev-vdW-DF2 against r²SCAN+rVV10": {"on_each_member's_sign": {"agree": 3, "disagree": 0}, "on_each_pair's_order": {"agree": 3, "disagree": 0}, "mean_difference": -0.6, "mean_absolute_difference_as_percent_of_the_mean_size": 18.2, "mean_absolute_difference_in_changes_between_members_as_percent_of_their_mean_size": 16.8}, "ωB97M-V against r²SCAN+rVV10": {"on_each_member's_sign": {"agree": 3, "disagree": 0}, "on_each_pair's_order": {"agree": 3, "disagree": 0}, "mean_difference": 0.00667, "mean_absolute_difference_as_percent_of_the_mean_size": 1.8, "mean_absolute_difference_in_changes_between_members_as_percent_of_their_mean_size": 8.9}, "RPBE against r²SCAN+rVV10": {"on_each_member's_sign": {"agree": 2, "disagree": 1}, "on_each_pair's_order": {"agree": 3, "disagree": 0}, "mean_difference": -2.35, "mean_absolute_difference_as_percent_of_the_mean_size": 71.1, "mean_absolute_difference_in_changes_between_members_as_percent_of_their_mean_size": 58.1}}}, {"quantity": "the energy of the whole removal from this site, in eV", "methods_and_checks": ["A model of a step in thermal atomic layer etching. Materials and reagents are varied systematically, so this pair needn't be a known or workable etch. Each value is the energy of its equation's right side less the left, so a large positive one is a very unfavourable step. What isn't in square brackets is a gas. Each gas is the one written molecule, though some would condense or form dimers, as those of Al and Ga do strongly. Plane-wave PAW DFT, with no zero-point terms. Learned potentials proposed the structures, r²SCAN+rVV10 converged them, and any other method is a single point on those. RPBE has no dispersion term, so can put a state that dispersion binds, as it does a large adsorbed molecule, far too high. This sort missed our check against the temperatures at which chlorosilanes and TiCl₄ begin to etch fluoride powders, which tests only an order. Over 17 cases, the energy of an atom's whole removal from one flat face in r²SCAN+rVV10 put 28 of 38 like pairs (74%) in the measured order, where the mark was 75% and chance gives 50%. Those cases rest on seven slabs, and no other ligand or sort of surface was tested. With two or more ligands on the atom, one search alone can miss a far lower form. "], "members": [{"member": "amorphous Al₂O₃ with 7.2 F per nm²", "note": "[surface] + Hhfac → [vacancy] + AlF₂(hfac) + HF. The whole face can rebuild to a lower form. Its own record lists a doubt.", "r²SCAN+rVV10": 2.37, "HSE06-D3(BJ)": 2.28, "rev-vdW-DF2": 1.96, "RPBE": 1.1, "ωB97M-V": 2.23}, {"member": "fluorinated α-Al₂O₃(0001), with 10.2 F per nm²", "note": "[surface] + Hhfac → [vacancy] + AlF₂(hfac) + HF. It starts from a rebuilt surface, 0.97 eV below the prepared one in r²SCAN+rVV10, in which the Al atom has moved 5.5 Å and has 3 F and 3 O as neighbours. Its own record lists a doubt.", "r²SCAN+rVV10": 3.51, "HSE06-D3(BJ)": 3.35, "rev-vdW-DF2": 3.08, "RPBE": 2.21, "ωB97M-V": 3.37}, {"member": "fluorinated α-Al₂O₃(0001), with 15.3 F per nm²", "note": "[surface] + Hhfac → [vacancy] + AlF₂(hfac) + HF. Its own record lists a doubt.", "r²SCAN+rVV10": 3.91, "HSE06-D3(BJ)": 3.67, "rev-vdW-DF2": 3.2, "RPBE": 1.8, "ωB97M-V": 3.74}], "agreement": {"margin": 0.03, "all methods but RPBE": {"on_each_member's_sign": {"agree": 3, "disagree": 0}, "on_each_pair's_order": {"agree": 3, "disagree": 0}}, "all methods": {"on_each_member's_sign": {"agree": 3, "disagree": 0}, "on_each_pair's_order": {"agree": 2, "disagree": 1}}, "HSE06-D3(BJ) against r²SCAN+rVV10": {"on_each_member's_sign": {"agree": 3, "disagree": 0}, "on_each_pair's_order": {"agree": 3, "disagree": 0}, "mean_difference": -0.163, "mean_absolute_difference_as_percent_of_the_mean_size": 5.0, "mean_absolute_difference_in_changes_between_members_as_percent_of_their_mean_size": 9.7}, "rev-vdW-DF2 against r²SCAN+rVV10": {"on_each_member's_sign": {"agree": 3, "disagree": 0}, "on_each_pair's_order": {"agree": 3, "disagree": 0}, "mean_difference": -0.517, "mean_absolute_difference_as_percent_of_the_mean_size": 15.8, "mean_absolute_difference_in_changes_between_members_as_percent_of_their_mean_size": 19.5}, "ωB97M-V against r²SCAN+rVV10": {"on_each_member's_sign": {"agree": 3, "disagree": 0}, "on_each_pair's_order": {"agree": 3, "disagree": 0}, "mean_difference": -0.15, "mean_absolute_difference_as_percent_of_the_mean_size": 4.6, "mean_absolute_difference_in_changes_between_members_as_percent_of_their_mean_size": 1.9}, "RPBE against r²SCAN+rVV10": {"on_each_member's_sign": {"agree": 3, "disagree": 0}, "on_each_pair's_order": {"agree": 2, "disagree": 1}, "mean_difference": -1.56, "mean_absolute_difference_as_percent_of_the_mean_size": 47.8, "mean_absolute_difference_in_changes_between_members_as_percent_of_their_mean_size": 54.5}}}]}